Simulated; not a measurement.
{"formula": "CrMnFe2", "space_group": "P4mm", "property": "optical response and colour of a metal", "method": {"name": "r²SCAN", "program": "dft", "known_error": "In our tests on 21 metals, its reflectance near 633 nm missed the measured one by 4 percentage points in the median, but by 19 to 28 in copper, TiN and AuAl₂, and in an earlier test by 38 in VN."}, "notes": ["The spectrum is that of independent particles, without local fields or spin–orbit coupling. The free electrons' damping isn't calculated, but taken as 0.1 eV. The transitions between bands are smeared by 0.1 eV, and their lifetimes, which would smooth peaks and dips, are left out.", "A reflectance is a flat surface's at normal incidence, and the colour is that of its mirror reflection in daylight. They and ε are means over polarisations. The film is free-standing and has that mean ε, and the sunlight is AM1.5G. The sphere is far smaller than the wavelength, and a value for a range is a mean over photon energy. The dip is the lowest clear local minimum from 390 to 750 nm, and its place is only rough.", "These are the figures of the magnetic order that is given, and can change much with that order. The plasma energy and colour can be far off if the moments are false.", "The lowest plasmon is taken as the first energy at which ε₁ rises through zero with an ε₂ under 2, or under 5 if that zero is sharp. The strongest peak of energy loss can lie far higher. Over 8 eV ε₁ often grazes zero, so the plasmon can be many eV wide, and another zero could have counted. Its energy hasn't been tested against measurement.", "The remaining notes are on the crystal's structure and ground state.", "r²SCAN puts the magnetic metals Cr, Fe and Co too low in energy beside many of their compounds, so one that has been made can seem unstable, most of all where that element is among its competing phases.", "r²SCAN can give a metal moments that are too large, or that the real one lacks, and can choose the wrong order."], "caution": "The crystal's structure or ground state is in some doubt; see the notes after the results.", "structure": {"cell": {"a": 2.927, "c": 5.812}, "sites": [["Cr", "1a", 0, 0, 0], ["Mn", "1b", 0.5, 0.5, 0.2534], ["Fe", "1a", 0, 0, 0.5118], ["Fe", "1b", 0.5, 0.5, 0.7386]], "relaxed_in": "r²SCAN", "starting_structure": "a calculated one from the Alexandria database"}, "values": {"unscreened_plasma_energy_of_free_electrons_eV": 3.45, "least_unscreened_plasma_energy_over_polarisations_eV": 3.28, "polarisation_of_plasmon_and_onset": "along c", "lowest_plasmon_eV": 15.64, "interband_onset_eV": null, "reflectance_percent": {"450 nm": 52, "550 nm": 56, "633 nm": 56, "650 nm": 57}, "permittivity_at_633_nm": {"ε1": 1.1, "ε2": 25}, "dip_in_reflectance": {"wavelength_nm": 440, "reflectance_percent": 52}, "interband_ε2": {"0.5 eV": 59, "0.75 eV": 49, "1 eV": 44, "1.25 eV": 38, "1.5 eV": 35, "2 eV": 25, "3 eV": 22, "5 eV": 8.2}, "colour_CIELAB": {"L*": 79, "a*": 1, "b*": 3, "C*": 3}, "sunlight_absorbed_by_an_opaque_piece_percent": 41, "daylight_through_a_10_nm_film_percent": 19, "width_of_hyperbolic_range_eV": 0.0, "absorption_of_a_small_sphere_in_water_um2_per_um3": {"400 to 700 nm": 12, "700 to 1350 nm": 3.9}, "mean_interband_ε2_from_800_to_2500_nm": 44}, "ground_state": {"method": "r²SCAN", "program": "dft", "energy_above_hull_meV_per_atom": 76, "magnetic_order": "ferrimagnetic"}, "notes_on_the_results": {"notes": ["The free electrons' plasma energy is 3.45 eV (3.3 across c and 3.8 along c). The plasmon is given for light polarised along c, where the crystal conducts best. That polarisation's ε₁ first rises through zero at 0.72 eV, but with an ε₂ of 42 that is too damped to count as a plasmon. The lowest zero that is sharp, or has little loss, is the plasmon at 15.64 eV.", "Up to 8 eV, the mean ε₂ of the transitions between bands has a local peak of 4.3 at 7.8 eV. For light polarised along c, the ε₂ of the transitions between bands is already over 1 at 0.3 eV, the lowest energy that is looked at, so no onset is given. A clear window, in which it stays under 1 just above the plasmon, is looked for only where the plasmon lies under 5 eV.", "At 633 nm, by axis, ε is −0.63 + 27i across c and 4.5 + 22i along c. Depending on the polarisation, it reflects 59% across c and 52% along c, a contrast of 6 points by the unrounded values.", "The absorption of a small sphere of it in water has no strong, clear peak between 0.5 and 5 eV, but rises to 60 μm² per μm³ by 5 eV. The sphere's plasmon needs ε₁ near −3.5 and a small ε₂.", "From 1.56 eV to 2.78 eV, ε₁ is negative for one polarisation and positive for another, and that is the widest of several such stretches. But to count as hyperbolic it has to be larger in size than ε₂ in both, and no such range is 0.05 eV wide. Within that stretch it comes nearest at 2.24 eV, where ε is −2.3 + 23i across c and 2.8 + 21i along c.", "The remaining notes are on the crystal's structure and ground state.", "The crystal's relaxation moved far from the starting structure.", "The crystal's relaxation began in space group Cmm2 with 4 atoms in the primitive cell, and ended within 0.03 Å of the higher symmetry of space group P4mm."]}, "run_times": {"this_property": ["r²SCAN single point with independent-particle optics (4 atoms, 4,096 k-points, 72 bands, k·p interpolation between the k-points, spin-polarised): 6.0 min on 4 vCPUs (Intel Xeon)."]}}